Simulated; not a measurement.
{"formula": "LaMgGa3", "space_group": "Cmcm", "property": "relaxed structure and formation energy", "method": {"name": "r²SCAN", "program": "dft", "known_error": "On alloys and other crystals with few anions or none in our tests, it missed measured formation enthalpies by 0.05 eV per atom and volumes by 1.5% on average. Its competing phases and elements may have used any of our builds. Put on one zero, their energies agreed within 0.13 meV per atom in nine of ten, but about one magnetic run in fifty ended in another state."}, "notes": ["A learned potential took the relaxation's first steps, and DFT finished it. No distortion of lower symmetry was looked for, except any that an order of spins or orbitals brings, so the crystal may be unstable against one.", "The hull is built from a list of measured and predicted phases of these elements, in the same method. Most of those were relaxed by a learned potential and then loosely by DFT, which in a few left the potential's cell as it was.", "The states at the Fermi level are averaged over about 0.1 eV.", "A label such as Ga1 counts that element's sites, in the structure's order.", "The formation energy is relative to double hcp La, hcp Mg and α-Ga."], "caution": "Some of these results are doubtful; see the notes after them.", "values": {"formation_energy_eV_per_atom": -0.556, "energy_above_hull_meV_per_atom": 13, "cohesive_energy_eV_per_atom": 3.39, "band_gap_eV": 0.0, "states_at_fermi_level_per_eV_per_atom": 0.45, "unenhanced_sommerfeld_coefficient_mJ_per_K2_per_mol_of_atoms": 1.06, "density_g_per_cm3": 5.49, "volume_Å3_per_atom": 22.53, "magnetic_order": "none", "dimensions_of_bonding": 3, "is_polar": false, "nearest_neighbours_Å": {"Ga–Ga": 2.45, "Mg–Ga": 2.71, "La–Ga": 3.27}, "neighbours": {"La": "12 Ga at 3.27 to 3.36 Å and 2 Mg at 3.75 Å", "Mg": "7 Ga (1 at 2.71, 2 at 2.89 and 4 at 3.09 Å), 4 Mg at 3.74 Å and 2 La at 3.75 Å", "Ga1": "3 Ga (1 at 2.49 and 2 at 2.51 Å), 2 Mg at 2.89 Å and 4 La at 3.27 Å", "Ga2": "3 Ga (2 at 2.45 and 1 at 2.49 Å) and 6 La (4 at 3.31 and 2 at 3.33 Å)", "Ga3": "2 Ga at 2.51 Å, 5 Mg (1 at 2.71 and 4 at 3.09 Å) and 2 La at 3.36 Å"}, "lowest_mixture_of_other_formulas": [{"formula": "La3Ga8", "space_group": "Immm", "share_of_atoms": 0.66, "formation_energy_eV_per_atom": -0.727, "structure_is_from": "Alexandria"}, {"formula": "Mg2Ga", "space_group": "P-62c", "share_of_atoms": 0.24, "formation_energy_eV_per_atom": -0.154, "structure_is_from": "the Materials Project"}, {"formula": "LaMg2Ga2", "space_group": "I4/mmm", "share_of_atoms": 0.1, "formation_energy_eV_per_atom": -0.523, "structure_is_from": "OQMD"}], "energy_above_that_mixture_meV_per_atom": 13}, "structure": {"cell": {"a": 4.364, "b": 24.325, "c": 4.245}, "sites": [["La", "4c", 0, 0.0783, 0.25], ["Mg", "4c", 0, 0.7946, 0.25], ["Ga", "4c", 0, 0.3722, 0.25], ["Ga", "4c", 0, 0.4747, 0.25], ["Ga", "4c", 0, 0.6831, 0.25]], "relaxed_in": "r²SCAN", "before_relaxation": {"source": "a calculated one from the Alexandria database", "space_group": "Cmcm", "cell": {"a": 4.341, "b": 24.539, "c": 4.279}, "sites": [["La", "4c", 0, 0.0781, 0.25], ["Mg", "4c", 0, 0.7953, 0.25], ["Ga", "4c", 0, 0.3722, 0.25], ["Ga", "4c", 0, 0.4745, 0.25], ["Ga", "4c", 0, 0.6842, 0.25]]}}, "notes_on_the_results": {"notes": ["Another structure of this formula, one from Alexandria in space group I-4m2, lies 7 meV per atom below the crystal. That structure has a formation energy of −0.563 eV per atom and 21.3 Å³ per atom, and is listed with 5 atoms in its primitive cell. On its own mesh of k-points, that structure's gap is zero in r²SCAN.", "No lower state came from starting with parallel or opposed spins."]}, "run_times": {"relaxation_and_ground_state": ["The learned potential PET-MAD, first guess at the structure, which DFT may not use (10 atoms): 11 s on 4 vCPUs (Intel Xeon).", "r²SCAN single point, 9 runs (10 atoms): from 11 s (144 k-points, light settings) to 35 s (144 k-points, spin-polarised, light settings) on 4 vCPUs, summing to 3.0 min.", "r²SCAN single point, 4 runs (20 atoms, spin-polarised, light settings): from 10 s (100 k-points) to 36 s (98 k-points) on 16 vCPUs (AMD EPYC), summing to 73 s.", "r²SCAN relaxation (10 atoms, 243 k-points, 5 steps): 12 s on 16 vCPUs (AMD EPYC).", "r²SCAN single point with band energies (10 atoms, 243 k-points, bands at 198 k-points): 7 s on 16 vCPUs (AMD EPYC).", "Together these used 37 vCPU-minutes."]}}